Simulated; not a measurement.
{"formula": "Ba3Fe2PtO9", "space_group": "P6_3mc", "property": "surface energy and band edges", "of": {"face": "(1 0 -1 1)", "terminations": ["BaO, with BaO at 0.73 Å beneath it as cut", "Fe, with Ba2O5 at 1.22 Å beneath it as cut"]}, "method": {"name": "r²SCAN on a slab, with HSE06 for the band edges that are marked so", "program": "dft"}, "notes": ["The cut isn't flat, but goes round some atoms.", "The cut breaks 25.9 Ba–O (2.85 to 2.97 Å) and 5.9 Fe–O (1.81 to 2.14 Å) bonds per nm², for the two new faces together.", "The slab's two sides differ, so its energy and stress are their means, and any pair of numbers is in the order of the terminations.", "The slab is bare and stoichiometric. A learned potential (PET-OMat) chose its cut and starting positions, from which r²SCAN relaxed it, with its middle held.", "The values leave out spin–orbit coupling.", "The remaining notes are on the crystal's structure and ground state.", "With spin–orbit coupling a gap in r²SCAN is usually too narrow, so it needn't be nearer the real one than the gap without.", "r²SCAN can choose the wrong magnetic order, or give one to a crystal that really has none."], "caution": "Some of these results are doubtful; see the notes after them.", "values": {"mean_surface_energy_J_per_m2": null, "ionisation_energy_eV": null, "electron_affinity_eV": null}, "structure": {"cell": {"a": 5.688, "c": 14.069}, "sites": [["Ba", "2a", 0, 0, 0], ["Ba", "2b", "1/3", "2/3", 0.1594], ["Ba", "2b", "1/3", "2/3", 0.8368], ["Fe", "2a", 0, 0, 0.253], ["Fe", "2b", "1/3", "2/3", 0.5973], ["Pt", "2b", "1/3", "2/3", 0.4068], ["O", "6c", 0.1656, 0.8344, 0.3237], ["O", "6c", 0.175, 0.825, 0.6628], ["O", "6c", 0.4818, 0.5182, 0.5026]], "relaxed_in": "r²SCAN", "starting_structure": "a guess, made by putting other elements into another crystal's structure, and relaxing or resizing it with learned potentials", "slab": {"atoms": 150, "thickness_A": 23.2, "surface_cell": {"a": 5.69, "b": 15.18, "gamma": 79.2}}}, "ground_state": {"method": "r²SCAN", "program": "dft", "energy_above_hull_meV_per_atom": 2, "magnetic_order": "antiferromagnetic"}, "notes_on_the_results": {"notes": ["Those differ slightly, which adds to the error of any difference between the runs, and can by itself fail a check.", "The slab, or the cell that it's set against, may not have kept the crystal's state of spins and orbitals, since the slab has under a quarter of that cell's gap. So its figures are unreliable, and none is given as a value.", "In r²SCAN+U (U = 2.5 eV on Fe) the crystal has a gap of 0.22 eV. Here it's relaxed and cut without the U, which our slabs keep only for closed shells, or for magnets with a clear gap. The slab's d or f electrons may still have settled in other orbitals than the crystal's, which isn't checked directly.", "The remaining notes are on the crystal's structure and ground state.", "The ground state's band edges weren't searched for again with spin–orbit coupling, so its gap with that may be too wide.", "Without a U, the gap in r²SCAN of a compound with moments on an open d shell can be several times too narrow."], "on_the_method": {"known_error": "None applies, since it gives no value."}}, "run_times": {"this_property": ["The learned potential PET-OMat, first guess at the structure, which DFT may not use (30 atoms): 10 s on 4 vCPUs (AMD EPYC).", "The learned potential PET-OMat, screening and relaxations of candidate slabs, 5 runs: from 90 s (at most 96 atoms, 1 face) to 10 min (at most 200 atoms, 10 faces) on 16 vCPUs (AMD EPYC), summing to 20 min.", "r²SCAN single point, 23 runs (spin-polarised): from 40 s (30 atoms, 75 k-points) to 27 min (150 atoms, 10 k-points, cell with vacuum) on 16 vCPUs, summing to 3.3 h.", "r²SCAN single point, 7 runs (150 atoms, 40 k-points, spin-polarised, cell with vacuum): 8.9 to 42 min each on 32 vCPUs, summing to 2.9 h.", "r²SCAN relaxation in a fixed cell, 6 runs (spin-polarised, cell with vacuum): from 8.6 min (90 atoms, 21 k-points, 5 steps) to 27 min (90 atoms, 8 k-points, 23 steps) on 16 vCPUs (Intel Xeon), summing to 1.7 h.", "r²SCAN relaxation in a fixed cell, 2 runs (150 atoms, 21 k-points, spin-polarised, cell with vacuum): 16 min (8 steps) and 19 min (7 steps) on 32 vCPUs (Intel Xeon).", "r²SCAN single point with band energies (150 atoms, 40 k-points, bands at 18 k-points, spin-polarised, cell with vacuum): 30 min on 32 vCPUs (Intel Xeon).", "r²SCAN single point with band energies (30 atoms, 32 k-points, bands at 1 k-point, spin-polarised): 48 s on 4 vCPUs (Intel Xeon).", "r²SCAN single point with band energies, 2 runs (spin-polarised): 20 s (30 atoms, 50 k-points, bands at 1 k-point) and 14 min (150 atoms, 10 k-points, bands at 18 k-points, cell with vacuum) on 16 vCPUs (Intel Xeon).", "HSE06 single point, 2 runs (30 atoms, 32 k-points, spin-polarised): 2.6 to 3.0 min each on 16 vCPUs (Intel Xeon).", "HSE06 single point, 3 runs (90 atoms, spin-polarised, cell with vacuum): from 14 min (6 k-points) to 53 min (8 k-points) on 32 vCPUs (Intel Xeon), summing to 94 min.", "PBEsol+U single point (30 atoms, 9 k-points, spin-polarised): 20 s on 4 vCPUs (Intel Xeon).", "r²SCAN single point (60 atoms, 25 k-points, spin-polarised, cell with vacuum): 6.5 min on 16 vCPUs (Intel Xeon).", "Together these used 269 vCPU-hours.", "These runs were for 8 cuts of its faces together."]}}